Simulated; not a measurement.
{"formula": "MnVSe3", "space_group": "P2_1/m", "property": "magnetic ground state among collinear orders", "method": {"name": "r²SCAN", "program": "dft", "known_error": "On metals of V to Ni other than oxides and halides in our tests, it told rightly whether a magnet has a net moment or is an antiferromagnet in 82 of 96, made strong magnets' net moments 14% too large on average, and gave moments to 13 of 22 that have no magnetic order. Its competing phases and elements may have used any of our builds. Put on one zero, their energies agreed within 0.13 meV per atom in nine of ten, but about one magnetic run in fifty ended in another state."}, "notes": ["The moments are spins alone, and a site's is that within a sphere whose radius is about 0.4 of its atom's shortest bond.", "A label such as Se1 counts that element's sites, in the structure's order.", "The polarisation is averaged over about 0.1 eV.", "Without a U, r²SCAN can turn an insulating sulfide or selenide with moments into a metal, as r²SCAN did GaV₄S₈ in our tests, though most such metals had no gap in HSE06 either.", "r²SCAN can give a metal moments that are too large, or that the real one lacks, and can choose the wrong order."], "caution": "Some of these results are doubtful; see the notes after them.", "structure": {"cell": {"a": 6.484, "b": 3.688, "c": 8.854, "beta": 103.05}, "sites": [["Mn", "2e", 0.2224, 0.25, 0.4794], ["V", "2e", 0.3803, 0.25, 0.8576], ["Se", "2e", 0.5388, 0.25, 0.3396], ["Se", "2e", 0.7478, 0.25, 0.9942], ["Se", "2e", 0.9942, 0.25, 0.6817]], "relaxed_in": "r²SCAN", "starting_structure": "a calculated one from the Alexandria database"}, "values": {"magnetic_order": "ferromagnetic", "kind_of_order_is_decided_in_this_method": true, "net_moment_μB_per_formula_unit": 6.0, "magnetisation_T": 0.68, "site_moments_μB": {"Mn": 4.02, "V": 1.8, "Se1": -0.07, "Se2": -0.15, "Se3": -0.13}, "spin_polarisation_at_fermi_level_percent": 100, "whole_band_gap_of_the_insulating_spin_eV": 0.92, "list_of_orders": [{"order": "parallel spins", "energy_meV_per_magnetic_atom": 0}, {"order": "spins opposed in none of the V–V pairs at 3.22 Å, all of the Mn–V pairs at 3.27 Å, all of the Mn–Mn pairs at 3.51 Å, none at 3.99 Å, half of the Mn–V pairs at 4.73 Å and all at 4.93 Å", "energy_meV_per_magnetic_atom": 26}, {"order": "spins opposed in none of the V–V pairs at 3.22 Å, all of the Mn–V pairs at 3.27 Å, all of the Mn–Mn pairs at 3.51 Å, all at 3.99 Å, none of the Mn–V pairs at 4.73 Å and all at 4.93 Å", "energy_meV_per_magnetic_atom": 31}, {"order": "Mn opposed to V (spins opposed in none of the V–V pairs at 3.22 Å, all of the Mn–V pairs at 3.27 Å, none of the Mn–Mn pairs at 3.51 Å, none at 3.99 Å, all of the Mn–V pairs at 4.73 Å and all at 4.93 Å)", "energy_meV_per_magnetic_atom": 64}, {"order": "spins opposed in all of the V–V pairs at 3.22 Å, none of the Mn–V pairs at 3.27 Å, none of the Mn–Mn pairs at 3.51 Å, none at 3.99 Å, none of the Mn–V pairs at 4.73 Å and none at 4.93 Å", "energy_meV_per_magnetic_atom": 104}]}, "ground_state": {"method": "r²SCAN", "program": "dft", "energy_above_hull_meV_per_atom": 25}, "notes_on_the_results": {"notes": ["By their coarse meshes of k-points, the list's energies can be several meV off.", "This is the lowest state found from 24 collinear starts. The list's distances and energies, per Mn or V atom, are from rougher runs with fewer k-points, on the structure relaxed from parallel spins. With the two compared states relaxed and with the full k-points, the best other state lies 21 meV per Mn or V atom higher. The list leaves out further states.", "It is a half-metal, with its gap in the minority spin."]}}